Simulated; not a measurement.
{"formula": "Ca2AuIn3", "space_group": "Pmm2", "property": "plasma frequency and Fermi velocity", "method": {"name": "r²SCAN", "program": "The DFT code and BoltzTraP2 26.3.1", "known_error": "In our tests on 28 metals, its plasma frequencies missed the measured ones by 13% in the median and were mostly too high, most of all in the magnets Fe and FeSn, at 1.7 and 2.6 times the measured."}, "notes": ["BoltzTraP2 interpolated the bands from 4144 irreducible k-points. The sums over the Fermi surface are at 300 K, without spin–orbit coupling. The plasma frequency is Drude's, unscreened. All electrons are taken to have one mean free path λ, which isn't calculated. Correlations that make electrons heavier are left out."], "structure": {"cell": {"a": 3.719, "b": 4.861, "c": 8.476}, "sites": [["Ca", "1a", 0, 0, 0], ["Ca", "1b", 0, 0.5, 0.4628], ["Au", "1c", 0.5, 0, 0.3086], ["In", "1c", 0.5, 0, 0.6346], ["In", "1d", 0.5, 0.5, 0.1523], ["In", "1d", 0.5, 0.5, 0.8136]], "relaxed_in": "r²SCAN", "starting_structure": "a calculated one from the Alexandria database"}, "values": {"plasma_frequency_eV": 4.9, "rms_fermi_velocity_1e5_m_per_s": 8.67, "resistivity_times_mean_free_path_1e-16_ohm_m2": 18.8, "lowest_plasma_frequency_eV": 3.26, "highest_plasma_frequency_eV": 7.02, "resistivity_times_mean_free_path_along_best_axis_1e-16_ohm_m2": 10.1, "resistivity_times_mean_free_path_along_worst_axis_1e-16_ohm_m2": 34.3}, "ground_state": {"method": "r²SCAN", "program": "dft", "energy_above_hull_meV_per_atom": 44, "magnetic_order": "none"}, "notes_on_the_results": {"notes": ["The plasma frequency is 7.02 eV along a, 3.49 along b and 3.26 along c, with a root mean square of 4.90. On their own k-mesh, these sums have 0.31 states per eV and atom at the Fermi level.", "The resistivity times λ is 10.1 × 10⁻¹⁶ Ω m² along a, 31.2 along b and 34.3 along c, with a harmonic mean of 18.8."]}, "run_times": {"this_property": ["r²SCAN single point with band energies (6 atoms, 288 k-points, bands at 92 k-points): 46 s on 4 vCPUs (Intel Xeon).", "r²SCAN single point with band energies, 9 runs (6 atoms, 288 k-points): from 7 s (bands at 231 k-points) to 48 s (bands at 1,500 k-points) on 16 vCPUs, summing to 3.0 min.", "BoltzTraP2, band interpolation and Boltzmann transport, 4 runs (6 atoms, 6 bands): from 10 s (92 irreducible k-points) to 20 s (1,500 irreducible k-points) on 4 vCPUs (AMD EPYC), summing to 60 s.", "BoltzTraP2, band interpolation and Boltzmann transport (6 atoms, 6 bands, 4,144 irreducible k-points): 63 s on 32 vCPUs (AMD EPYC).", "Together these used 88 vCPU-minutes."]}}